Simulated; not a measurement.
{"formula": "K2SrNpO4", "space_group": "P2/m", "property": "electric field gradients and quadrupole couplings", "method": {"name": "r²SCAN+U (U = 1 eV on Np)", "program": "dft", "known_error": "In our tests on 74 crystals, none a known magnet or with a U, 83 quadrupole couplings lay typically 10% from the measured ones, but small ones can be far off, and in four salts with nearly degenerate d orbitals Fe's Mössbauer splittings were mostly 1.6 to 3 times too large."}, "notes": ["The gradients are for atoms at rest. Vzz is the tensor's principal value of largest size. A coupling is the size of eQVzz/h, for the isotope's tabulated quadrupole moment Q (Stone, IAEA, INDC(NDS)-0833, 2021). A site's number counts its element's sites in the structure's order.", "Spin–orbit coupling is left out, which can move the gradients at and beside Np. In our tests it moved some heavy elements' by next to nothing, and Bi's in Bi₂Se₃ by over half.", "The gradients are those of the magnetic state, whose order, uneven filling of the orbitals or slight distortion can give a site a gradient or an asymmetry that the structure's symmetry forbids. Where it makes a site's atoms differ, the largest is given. An NQR line leaves out the hyperfine field of that order, which would split it.", "The remaining notes are on the crystal's structure and ground state.", "The ground state's moments on neptunium are the spins alone, without the orbital moments that spin–orbit coupling brings. The real moments on neptunium, and their order, may be quite different, or they may vanish.", "With spin–orbit coupling a gap in r²SCAN+U is usually too narrow, so it needn't be nearer the real one than the gap without.", "r²SCAN+U can choose the wrong magnetic order, or give one to a crystal that really has none."], "caution": "The crystal's structure or ground state is in some doubt; see the notes after the results.", "values": {"sites": {"K1": {"Vzz_1e21_V_per_m2": -2.28, "asymmetry": 0.23, "Vzz_axis": "at 40° to its shortest bond (to O)", "isotope": "39K", "quadrupole_coupling_size_MHz": 3.32, "highest_NQR_line_MHz": 1.67}, "K2": {"Vzz_1e21_V_per_m2": -3.88, "asymmetry": 0.48, "Vzz_axis": "at 39° to its shortest bond (to O)", "isotope": "39K", "quadrupole_coupling_size_MHz": 5.65, "highest_NQR_line_MHz": 2.93}, "Sr": {"Vzz_1e21_V_per_m2": 9.81, "asymmetry": 0.61, "isotope": "87Sr", "quadrupole_coupling_size_MHz": 72.3, "highest_NQR_line_MHz": 11.7}, "Np": {"Vzz_1e21_V_per_m2": null}, "O1": {"Vzz_1e21_V_per_m2": 1.3, "asymmetry": 0.67, "isotope": "17O", "quadrupole_coupling_size_MHz": 0.807, "highest_NQR_line_MHz": 0.225}, "O2": {"Vzz_1e21_V_per_m2": -2.07, "asymmetry": 0.18, "isotope": "17O", "quadrupole_coupling_size_MHz": 1.28, "highest_NQR_line_MHz": 0.382}}}, "structure": {"cell": {"a": 6.287, "b": 3.613, "c": 6.544, "beta": 108.81}, "sites": [["K", "1a", 0, 0, 0], ["K", "1e", 0.5, 0.5, 0], ["Sr", "1f", 0, 0.5, 0.5], ["Np", "1g", 0.5, 0, 0.5], ["O", "2m", 0.2683, 0, 0.689], ["O", "2n", 0.2895, 0.5, 0.3063]], "relaxed_in": "r²SCAN+U (U = 1 eV on Np)", "starting_structure": "a calculated one from the Alexandria database"}, "ground_state": {"method": "r²SCAN+U", "program": "dft", "energy_above_hull_meV_per_atom": 2, "magnetic_order": "ferromagnetic", "kind_of_order_is_decided_in_this_method": false}, "notes_on_the_results": {"notes": ["In 10²¹ V/m², Vzz comes out as +41.9 (asymmetry 0.20) at Np. That isn't given as a value, since the f shell may be partly filled, and this calculation can't be relied on for which of its orbitals are filled.", "The remaining notes are on the crystal's structure and ground state.", "The magnetic order is undecided, since the lowest states are too close to rank with confidence.", "The gap depends on the order: in r²SCAN+U and on the same k-points, another state, with opposed spins and no net moment, has a gap that is 0.16 eV wider.", "The electrons with a U may settle in several states, and this is the lowest that a search found in this cell."]}, "run_times": {"this_property": ["r²SCAN+U single point with electric field gradients (8 atoms, 240 k-points, spin-polarised): 52 s on 4 vCPUs (Intel Xeon)."]}}